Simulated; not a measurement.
{"formula": "Cr4Fe", "space_group": "C2/m", "property": "a calculation that gave no result", "of": {"calculation": "magnetocrystalline anisotropy", "settings": {"functional": "r2SCAN", "self-consistent": false}}, "method": {"name": "magnetocrystalline anisotropy, for the crystal as relaxed in r²SCAN", "program": "dft"}, "notes": ["The remaining notes are on the crystal's structure and ground state.", "r²SCAN puts the magnetic metals Cr, Fe and Co too low in energy beside many of their compounds, so one that has been made can seem unstable, most of all where that element is among its competing phases.", "r²SCAN can give a metal moments that are too large, or that the real one lacks, and can choose the wrong order."], "structure": {"cell": {"a": 12.041, "b": 4.139, "c": 2.52, "beta": 98}, "sites": [["Cr", "4i", 0.1982, 0, 0.7962], ["Cr", "4i", 0.4016, 0, 0.5877], ["Fe", "2a", 0, 0, 0]], "relaxed_in": "r²SCAN", "starting_structure": "a calculated one from the Alexandria database"}, "ground_state": {"method": "r²SCAN", "program": "dft", "energy_above_hull_meV_per_atom": 157, "magnetic_order": "antiferromagnetic"}, "notes_on_the_results": {"notes": ["The anisotropy is not settled, since the spins' response to spin–orbit coupling comes out unstable. An unstable response may be the method's fault, or the calculated collinear order may be no minimum."]}, "run_times": {"this_calculation": ["r²SCAN single point with force-theorem magnetic anisotropy, stopped by an error, 3 runs (10 atoms, 128 k-points, spin-polarised): 26 to 41 s each on 16 vCPUs (AMD EPYC), summing to 99 s."]}}